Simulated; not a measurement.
{"material": "Cmcm ZrSi(010) on Fd-3m SrPd₂(100)", "family": "joints between two conductors", "design": {"substrate": "SrPd2", "film": "ZrSi", "fit": 1}, "method": "One abrupt interface between two stoichiometric slabs in vacuum, at 0 K, with the film strained to the substrate. Indices are on the axes of each space group's standard setting. Each crystal was relaxed beforehand in r²SCAN+rVV10 in VASP. The learned potential PET-MAD ranked its faces and endings, and with D3 chose the arrangement, and but for magnetic metals and some other magnets set the film's thinning and inner displacements and each slab's far face, which DFT holds as they are. r²SCAN+rVV10 in our DFT code (PAW, 480 eV, dipole correction) relaxed up to 6 Å on each side of the interface, and the same atoms of each slab alone, for up to three pairs of endings. The values are those of the pair with the highest work of separation less the cost of its two cuts, which is the potential's less what the bare slabs gain in DFT.", "check_against_measurements": {"summary": "The works were compared with published values for 30 pairs. The 6 pairs of solid elements, whose values rest on estimated surface energies, were 0.27 J/m² off (root mean square), but the 24 of a metal on a carbide, nitride or boride, mostly measured as liquid drops and then raised by 28% (the median by which the solid metals' calculated surface energies exceed their liquids' measured surface tensions), were 1.3 J/m² too high on average, and their differences hardly beat predicting none (1.15 against 1.26 J/m²). The work functions of 41 faces, nearly all of elements, were 0.31 eV off, and 0.11 eV too low on average. Works between other compounds, and the distance, are unchecked. About a fifth of the library was added after this comparison: most of its magnets, ordered alloys and semimetals, every crystal of over 24 atoms, and those with Pr, Nd or a noble gas.", "properties": {"work of separation": {"bar": "missed, with an error in a change of 1.18 J/m², against a bar of 0.45 and 1.44 for predicting no change", "least_change_taken_as_resolved": "1.45 J/m²"}, "contact potential": {"bar": "missed, with an error in a change of 0.41 eV, against a bar of 0.30 and 0.82 for predicting no change", "least_change_taken_as_resolved": "0.45 eV"}}}, "warnings": ["Nothing tests how far the two crystals would react in time, or whether this interface could be grown. Other faces, endings or oxygen contents can give very different values."], "substrate": {"formula": "SrPd2", "space_group": "Fd-3m", "lattice_lengths_A": [7.834, 7.834, 7.834], "face": "(100)", "cells_in_the_ending": 1, "outer_planes_before_relaxing": "Pd₂, Sr at 1.0 Å, Pd₂ at 2.0 Å, Sr at 2.9 Å", "on_the_relaxed_bare_face": "each element's outermost atom lies at a depth of 0.0 Å for Pd and 0.3 Å for Sr", "bare_work_function_eV": 3.85}, "film": {"formula": "ZrSi", "space_group": "Cmcm", "lattice_lengths_A": [3.763, 9.933, 3.751], "face": "(010)", "cells_in_the_ending": 1, "outer_planes_before_relaxing": "Si, Zr at 0.7 Å, Zr at 2.7 Å", "on_the_relaxed_bare_face": "each element's outermost atom lies at a depth of 0.0 Å for Si and 0.5 Å for Zr", "note": "The lattice lengths are the unstrained crystal's, and the bare levels the strained film's.", "bare_work_function_eV": 4.54}, "fit": "2 cells of ZrSi(010) on 1 of SrPd₂(100), with [10-1] along [011], in 30.7 Å² and 42 atoms; the film is strained by +4.4% and +4.1% in the plane and −1.6% along its normal", "values": {"work_of_separation_J_per_m2": 3.01, "shortest_distance_across_A": 2.48, "contact_potential_eV": 0.7}, "standard_errors": {}, "definitions": {"work_of_separation_J_per_m2": "The energy to part the interface into two relaxed slabs, with the film still strained.", "shortest_distance_across_A": "The shortest distance between an atom of the substrate and one of the film.", "contact_potential_eV": "The film's work function less the substrate's, on the bare faces that join."}, "search": ["the learned potential PET-MAD, with D3's dispersion, relaxed 30 placings of 3 pairs of endings, and has a work of separation of 3.16 J/m² for this one", "SrPd₂ ends, before relaxing and in one cell of its face, in Pd₂, Sr at 1.0 Å, Pd₂ at 2.0 Å, Sr at 2.9 Å", "ZrSi ends, before relaxing and in one cell of its face, in Si, Zr at 0.7 Å, Zr at 2.7 Å"], "other_endings": ["in the same DFT with SrPd₂ ending in Pd, Sr at 1.0 Å, Pd₂ at 2.0 Å, Sr at 2.9 Å (the cut goes through a plane of Pd₂, and leaves it partly filled, with Pd), which ranks 0.93 J/m² behind: contact potential +1.42 eV and work of separation 2.19 J/m², with a bare work function of 3.13 eV for SrPd₂ and Si–Pd nearest across (its joined cell's furthest atom, of Pd, moved 0.32 Å)", "in the same DFT with SrPd₂ ending in Sr, Pd₂ at 1.0 Å, Sr at 2.0 Å, Pd₂ at 2.9 Å, which ranks 1.18 J/m² behind: contact potential +2.05 eV and work of separation 1.83 J/m², with a bare work function of 2.49 eV for SrPd₂ and Si–Pd nearest across (its joined cell's furthest atom, of Sr, moved 0.74 Å)"], "bonding": "shortest distance across 2.48 Å (Si–Pd, the film's atom first); contacts within 1.17 times their covalent radii and 0.7 Å of both atoms' shortest: Si–Pd 13.0 per nm² at 2.48–2.49 Å, Zr–Pd 13.0 per nm² at 2.88–3.02 Å, Si–Sr 3.3 per nm² at 3.02 Å, Zr–Sr 3.3 per nm² at 3.40 Å", "structure": {"cell_A": [[5.539, 0.0, 0.0], [0.0, 5.539, 0.0], [0.0, 0.0, 38.4]], "symbols": "Sr Pd Pd Sr Pd Pd Sr Pd Pd Sr Pd Pd Sr Pd Pd Sr Pd Pd Si Zr Zr Si Si Zr Zr Si Si Zr Zr Si Si Zr Zr Si Si Zr Zr Si Si Zr Zr Si", "substrate_atoms": 18, "positions_from_the_learned_potential_A": [[5.54, 0.0, 6.51], [1.42, 2.77, 7.61], [4.11, 2.77, 7.61], [2.77, 0.0, 8.66], [0.0, 4.17, 9.5], [0.0, 1.38, 9.5], [2.77, 2.77, 10.54], [4.16, 0.0, 11.48], [1.38, 0.0, 11.48], [5.53, 2.77, 12.49], [2.78, 1.38, 13.43], [2.78, 4.15, 13.43], [0.02, 0.0, 14.4], [1.37, 2.76, 15.36], [4.14, 2.76, 15.37], [2.78, 5.52, 16.38], [5.49, 4.13, 17.35], [5.49, 1.4, 17.36], [1.29, 2.77, 31.89], [1.3, 5.54, 31.43], [1.3, 2.77, 29.22], [1.3, 0.0, 28.68], [2.68, 1.39, 27.12], [5.45, 1.39, 26.49], [2.68, 1.39, 24.39], [5.45, 1.39, 23.76], [1.3, 2.77, 22.21], [1.28, 5.54, 21.65], [1.34, 2.77, 19.44], [1.24, 5.54, 18.98], [4.06, 5.54, 31.89], [4.06, 2.77, 31.43], [4.07, 0.0, 29.22], [4.07, 2.77, 28.68], [5.45, 4.16, 27.12], [2.68, 4.16, 26.49], [5.45, 4.16, 24.39], [2.68, 4.16, 23.76], [4.06, 0.01, 22.24], [4.08, 2.77, 21.61], [4.03, 0.0, 19.55], [4.03, 2.77, 18.84]], "relaxed_positions_A": [[5.54, 0.0, 6.51], [1.42, 2.77, 7.61], [4.11, 2.77, 7.61], [2.77, 0.0, 8.66], [0.0, 4.17, 9.5], [0.0, 1.38, 9.5], [2.77, 2.77, 10.54], [4.16, 0.0, 11.48], [1.38, 0.0, 11.48], [5.55, 2.77, 12.49], [2.79, 1.38, 13.43], [2.79, 4.16, 13.44], [0.03, 0.0, 14.4], [1.4, 2.77, 15.37], [4.15, 2.77, 15.38], [2.79, 5.54, 16.4], [5.48, 4.13, 17.37], [5.48, 1.4, 17.36], [1.25, 2.75, 31.94], [1.25, 5.52, 31.48], [1.25, 2.76, 29.27], [1.25, -0.01, 28.73], [2.64, 1.37, 27.17], [5.4, 1.37, 26.54], [2.64, 1.37, 24.44], [5.41, 1.37, 23.81], [1.26, 2.76, 22.24], [1.24, 5.54, 21.68], [1.34, 2.77, 19.48], [1.21, 5.54, 18.98], [4.02, 5.52, 31.94], [4.02, 2.75, 31.48], [4.02, -0.01, 29.27], [4.02, 2.76, 28.73], [5.41, 4.14, 27.17], [2.64, 4.14, 26.54], [5.41, 4.14, 24.44], [2.64, 4.14, 23.81], [4.02, -0.01, 22.28], [4.04, 2.76, 21.63], [3.99, -0.01, 19.59], [4.0, 2.76, 18.82]], "largest_force_eV_per_A": 0.016}, "run_times": ["structure search with the learned potential PET-MAD and D3 (42 atoms): 116 s on 16 vCPUs (Intel Xeon).", "r²SCAN+rVV10 relaxation of a slab in our DFT code, 7 runs (18 to 42 atoms): 21 to 159 s each on 16 vCPUs (AMD EPYC, Intel Xeon).", "r²SCAN+rVV10 single point of a slab in our DFT code, 7 runs (18 to 42 atoms): 12 to 191 s each on 16 vCPUs (AMD EPYC, Intel Xeon)."]}